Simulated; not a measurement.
{"formula": "MgZnF4", "space_group": "Pnc2", "property": "lattice thermal conductivity", "of": {"temperature_K": 300}, "method": {"name": "the phonons' Boltzmann equation with three-phonon, four-phonon and isotope scattering, and wave-like tunnelling between branches, on forces from r²SCAN", "program": "Our DFT code, phono3py 4.13 and FourPhonon 1.3, with our own scripts for the force constants", "known_error": "In our test of r²SCAN near 300 K on 44 crystals that are bonded in three dimensions, it lay typically 13% above single crystals' measured values and 50% above polycrystals', and one in ten was off by a factor of 2."}, "notes": ["Mg and Zn are ordered here on sites with like surroundings, over which a real sample may mix them at random. The conductivity is the ordered model's. Scattering by disorder is left out, so the disordered alloy's may be several times lower, above all where it mixes unlike masses.", "The conductivity is a mean over directions, for the perfect lattice as it is at 0 K, whether or not that survives to this temperature.", "The force constants were fitted to the forces in 118 randomly displaced supercells, with Born charges found by perturbation theory in our DFT code with r²SCAN.", "The strongest bonds set the cubic forces' share, which says little of a loosely held atom.", "The carriers' medians are weighted by the heat that each mode carries, and that of the free path needn't be the product of the other two. These medians follow whichever modes still carry the heat, so more scattering can raise them.", "Branches are counted from the lowest at each wavevector.", "The phonons' mesh has 729 wavevectors, and a listed mode's share of the heat is that of all its equivalent wavevectors together. The modes nearest Γ also stand for the longer waves that the mesh misses, so their shares, and those of the lowest frequencies, depend on the mesh.", "Tunnelling between branches is in the conductivity, and is left out of the shares of the heat and of the medians.", "An element's sites are numbered in the order in which the structure lists them.", "Wavevectors q are in the reciprocal axes of the conventional cell.", "The remaining notes are on the crystal's structure and ground state.", "The gap of a halide in r²SCAN is typically 25 to 35% too narrow, by our tests."], "structure": {"cell": {"a": 5.096, "b": 4.63, "c": 5.606}, "sites": [["Mg", "2a", 0, 0, 0], ["Zn", "2b", 0.5, 0, 0.3183], ["F", "4c", 0.1631, 0.2331, 0.2685], ["F", "4c", 0.3268, 0.7276, 0.5407]], "relaxed_in": "r²SCAN", "starting_structure": "a calculated one from the Alexandria database"}, "values": {"conductivity_W_per_m_K": 6.4, "conductivity_by_axis_W_per_m_K": {"a": 6.4, "b": 5.9, "c": 6.7}, "isotopically_pure_conductivity_W_per_m_K": 6.4, "conductivity_in_100_nm_grains_W_per_m_K": 4.8, "conductivity_by_axis_within_one_100_nm_grain_W_per_m_K": {"a": 4.8, "b": 4.4, "c": 5.2}, "frequency_below_which_heat_is_carried_in_100_nm_grains_cm-1": {"50%": 89, "90%": 247}, "percent_of_heat_by_the_lowest_three_branches_in_100_nm_grains": 71, "lattice_thermal_diffusivity_mm2_per_s": 2.0, "isochoric_heat_capacity_MJ_per_m3_K": 3.14, "heat_carriers": {"median_free_path_nm": 23, "median_speed_km_per_s": 3.0, "median_lifetime_ps": 6.7, "percent_of_heat_capacity_that_carries_half_the_heat": 1.2}, "frequency_below_which_heat_is_carried_cm-1": {"50%": 76, "90%": 215}, "percent_of_heat_by_frequency_cm-1": {"0 to 50": 27, "50 to 100": 41, "100 to 150": 15, "150 to 200": 6, "200 to 250": 4, "250 to 300": 3, "over 300": 4}, "percent_of_heat_by_branch": {"1": 30, "2": 22, "3": 25, "4": 2, "5": 2, "6": 1, "7 to 36": 16}, "modes_that_carry_the_most_heat": [{"branch": 3, "at": "q = (1/9, 0, 0)", "equivalent_wavevectors": 2, "frequency_cm-1": 46, "speed_km_per_s": 6.2, "lifetime_ps": 24, "percent_of_heat": 2.5}, {"branch": 3, "at": "q = (0, 0, 1/9)", "equivalent_wavevectors": 2, "frequency_cm-1": 40, "speed_km_per_s": 6.0, "lifetime_ps": 26, "percent_of_heat": 2.2}, {"branch": 3, "at": "q = (0, 1/9, 0)", "equivalent_wavevectors": 2, "frequency_cm-1": 45, "speed_km_per_s": 5.5, "lifetime_ps": 24, "percent_of_heat": 2.2}, {"branch": 3, "at": "q = (1/9, 0, 1/9)", "equivalent_wavevectors": 4, "frequency_cm-1": 60, "speed_km_per_s": 5.9, "lifetime_ps": 14, "percent_of_heat": 2.1}, {"branch": 3, "at": "q = (1/9, 1/9, 1/9)", "equivalent_wavevectors": 8, "frequency_cm-1": 79, "speed_km_per_s": 5.6, "lifetime_ps": 7.6, "percent_of_heat": 2.0}, {"branch": 1, "at": "q = (1/9, 1/9, 1/9)", "equivalent_wavevectors": 8, "frequency_cm-1": 34, "speed_km_per_s": 2.8, "lifetime_ps": 26, "percent_of_heat": 1.8}, {"branch": 3, "at": "q = (1/9, 1/9, 0)", "equivalent_wavevectors": 4, "frequency_cm-1": 67, "speed_km_per_s": 5.8, "lifetime_ps": 11, "percent_of_heat": 1.8}, {"branch": 1, "at": "q = (0, 1/9, 1/9)", "equivalent_wavevectors": 4, "frequency_cm-1": 27, "speed_km_per_s": 2.6, "lifetime_ps": 51, "percent_of_heat": 1.7}], "heat_capacity_weighted_anharmonic_linewidth_percent_of_frequency": 2.1, "cubic_forces_at_classical_thermal_displacements_percent_of_harmonic": 21, "four_phonon_percent_of_heat_carrying_phonons_scattering": 6, "tunnelling_percent_of_conductivity": 9}, "ground_state": {"method": "r²SCAN", "program": "our DFT code", "energy_above_hull_meV_per_atom": 6, "magnetic_order": "none"}, "repeats": [{"of": "the phonons' Boltzmann equation", "report": ["Lattice thermal conductivity at 300 K: 6.54 W/(m K), as a mean over directions. phono3py solved the phonons' Boltzmann equation with three-phonon and isotope scattering, and FourPhonon's rates of four-phonon scattering. The force constants were fitted to the forces of VASP's r²SCAN in 118 randomly displaced supercells, with Born charges found by perturbation theory in our DFT code with r²SCAN. VASP repeated the displaced supercells, on our DFT code's structure, and its restoring forces differ by 2.0%. The whole fit was made again, to its forces alone.", "It is 6.64 along a, 6.08 along b and 6.89 along c.", "The heat capacity is 3.14 MJ/(m³ K). In displacements as large as classical thermal motion's, the cubic forces are 21% of the harmonic ones. The strongest bonds set that figure, which says little of a loosely held atom. Over all the modes, most of which carry little heat, the phonons' widths are on average 2.0% of their frequencies. Four-phonon collisions make 6% of the scattering of those that carry the heat.", "Half of the heat is carried by phonons below 77 cm⁻¹, and nine tenths below 212, in a spectrum that reaches 581. Half is carried by free paths of over 23 nm, in modes that hold 1.2% of the heat capacity. Half is carried by phonons that are faster than 3.0 km/s, and half by those that live longer than 6.9 ps. These medians follow whichever modes still carry the heat, so more scattering can raise them.", "It would be 6% higher without four-phonon scattering, 1% higher with one isotope of each element, and the same by relaxation times. Tunnelling between modes gives 8% of it, or 0.55 W/(m K), which is left out of the shares of the heat above. Our own correction for the longest sound waves, which phono3py's mesh samples poorly, gives 11% of it. In grains of 100 nm, whose walls scatter every phonon, it is 4.93 W/(m K), or 75% as much. That includes 0.55 W/(m K) of tunnelling, which was calculated again with the walls' scattering added to the modes' widths. Tunnelling isn't calculated again for the mean values without four-phonon scattering and with one isotope of each element, but is held at 0.55 W/(m K).", "Any Born charges are our DFT code's, and the same programs solved the Boltzmann equation for both."], "run_times": {"this_calculation": ["phono3py and FourPhonon, phonon Boltzmann transport with three-phonon scattering and randomly sampled four-phonon processes, after a fit of force constants to given forces (12 atoms, 729 three-phonon q-points): 3.1 min on 16 vCPUs (Intel Xeon)."]}}], "notes_on_the_results": {"notes": ["The conductivity would be 6% higher without four-phonon scattering, and unchanged in the relaxation-time approximation.", "Our own correction for the longest sound waves, which phono3py's mesh samples poorly, gives 11% of the conductivity.", "The grains' walls are taken to scatter every phonon. The conductivity in grains includes 0.56 W/(m K) of tunnelling, which was calculated again with the walls' scattering added to the modes' widths. The values by axis within one grain include tunnelling.", "Tunnelling isn't calculated again for the mean values without four-phonon scattering and with one isotope of each element, but is held at 0.56 W/(m K).", "By the fitted force constants, the lowest optical mode at Γ is 132 cm⁻¹, with 71% of its kinetic energy on F (69% on F1) and 28% on Zn; and the lowest mode of the waves that double the cell, at q = (0, 1/2, 1/2), is 83 cm⁻¹, with 68% of its kinetic energy on Zn, 21% on F (12% on F2) and 10% on Mg. A mode can be low because its atoms are heavy, so these shares needn't show which atom is held most loosely.", "A separate calculation of its harmonic spectrum, by frozen waves, found no imaginary mode at its own wavevectors."]}, "run_times": {"this_property": ["Our DFT code, r²SCAN single point, 40 runs: from 6 s (60 atoms, 2×2×2 k-mesh) to 12 s (60 atoms, 12 k-points) on 16 vCPUs (AMD EPYC), summing to 5.6 min.", "Our DFT code, r²SCAN single point, 82 runs: from 8 s (48 atoms, 4 k-points) to 34 s (36 atoms, 18 k-points) on 4 vCPUs (AMD EPYC), summing to 22 min.", "Our DFT code, r²SCAN DFPT permittivity and Born charges with their ground state (12 atoms, 72 k-points, further k-points of its own for the field's response): 12 s on 16 vCPUs (AMD EPYC).", "phono3py and FourPhonon, phonon Boltzmann transport with three-phonon scattering and randomly sampled four-phonon processes, after a fit of force constants to given forces (12 atoms, 729 three-phonon q-points): 3.6 min on 16 vCPUs (Intel Xeon)."]}}